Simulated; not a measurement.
{"formula": "Ba5IrAu2", "space_group": "C2/c", "property": "Bader charges", "method": {"name": "r²SCAN, with Bader's analysis of the density", "program": "our DFT code", "known_error": "In our tests on over 100 crystals, our DFT code's and VASP's mean charges of an element differed by 0.01 e in the median, and by about 0.3 e at most, in perchlorates, where our DFT code's match a calculation with all the electrons."}, "notes": ["Sites are numbered by element in the order of the structure's list, and are given only where an element's atoms differ by 0.05 e or more.", "A Bader charge is not an oxidation state: in a salt it's usually smaller, and in an alloy it also counts how the atoms share the space.", "Our own script averages the atoms' charges, and gives any maximum of the density on a bond between two like atoms of a non-metal or metalloid to those atoms.", "Electrons between the atoms, as in an electride, count as an atom's unless the density has a maximum there.", "The values leave out spin–orbit coupling."], "values": {"mean_charges_e": {"Ba": 1.01, "Ir": -1.9, "Au": -1.58}, "charges_of_unlike_sites_e": {"Ba1": 0.97, "Ba2": 0.98, "Ba3": 1.06}, "mean_basin_volumes_Å3": {"Ba": 35.6, "Ir": 41.1, "Au": 48.5}}, "structure": {"cell": {"a": 19.15, "b": 7.773, "c": 8.554, "beta": 96.86}, "sites": [["Ba", "4e", 0, 0.0694, 0.25], ["Ba", "8f", 0.102, 0.3882, 0.9209], ["Ba", "8f", 0.2126, 0.0686, 0.3029], ["Ir", "4c", 0.25, 0.25, 0], ["Au", "8f", 0.0958, 0.2088, 0.568]], "relaxed_in": "r²SCAN", "starting_structure": "a calculated one from the Alexandria database"}, "ground_state": {"method": "r²SCAN", "program": "our DFT code", "energy_above_hull_meV_per_atom": 34, "magnetic_order": "none"}, "run_times": {"this_property": ["Our DFT code, r²SCAN single point with Bader charges (16 atoms, 162 k-points): 55 s on 16 vCPUs (Intel Xeon)."]}}